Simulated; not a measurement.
{"formula": "MgIn4Sn3", "space_group": "Immm", "property": "orbital make-up of the electronic states", "method": {"name": "r²SCAN, with Löwdin's projections of the states", "program": "our DFT code", "known_error": "In our tests on 61 crystals, our DFT code and VASP agreed within 0.05 eV on a centre and 1 point on a share nine times in ten, but another choice of orbitals often changes a share by 10 to 60% of itself, and typically moves a centre by 0.1 eV, or by 0.3 for an early metal's d and 0.7 for a metal's p."}, "notes": ["Our DFT code projects the states on free atoms' orbitals, made orthogonal by Löwdin's method, and our own script averages over energy, so counts and shares are approximate.", "A shell's centre is the mean energy of the middle 80% of its filled states, over all its element's atoms, and its marks are the means around their 10% and 90% points. Its count includes its share of the bonds, so a formally empty shell has one too.", "Energies are from the Fermi level, and states are counted down to −17 eV. A shell may have gaps between its marks, so its centre is a mean and needn't be a level. Weight in a distant band can pull a mark far out, and the centre too.", "Densities of states are of both spins, and are converged to about 5%, except beside narrow peaks and in dips. Those at the Fermi level are averaged over about 0.1 eV, so beside a steep edge they take in its tail.", "The rest of the states lies in shells that aren't named, such as most elements' outer s, or in no orbital, as between the atoms. Most metals' empty p shells aren't projected on, so their neighbours' counts and shares take in part of that weight.", "These states are calculated without spin–orbit coupling, which would split In 5p and Sn 5p.", "The remaining notes are on the crystal's structure and ground state.", "r²SCAN puts grey tin, the reference for Sn, about 0.1 eV per atom too far below white tin, the metal (against the real difference in Mehl et al., arXiv:2010.07168). So a metal's formation energy can be about 0.1 eV too high for each Sn atom, as our fit to measured intermetallics also finds, with a wide scatter. That changes its energy above the hull only where elemental Sn is a competing phase."], "values": {"filled_shells": {"In 5s": {"electrons_per_atom": 1.3, "centre_eV": -4.77, "lower_mark_eV": -8.5, "upper_mark_eV": -1.1}, "In 5p": {"electrons_per_atom": 1.9, "centre_eV": -3.64, "lower_mark_eV": -8.5, "upper_mark_eV": -0.6}, "Sn 5s": {"electrons_per_atom": 1.7, "centre_eV": -6.63, "lower_mark_eV": -9.5, "upper_mark_eV": -2.0}, "Sn 5p": {"electrons_per_atom": 2.4, "centre_eV": -2.89, "lower_mark_eV": -7.2, "upper_mark_eV": -0.5}}, "states_at_the_fermi_level_per_eV_per_atom": 0.41, "mean_states_per_eV_per_atom_in_ranges_from_the_fermi_level": {"−1.5 to 0 eV": 0.46, "−0.3 to 0 eV": 0.42, "0 to 0.3 eV": 0.46, "0 to 1.5 eV": 0.49}, "shares_at_the_fermi_level_percent": {"Sn 5p": 40, "In 5p": 34, "In 5s": 14, "Sn 5s": 6, "the rest": 6}, "states_at_the_fermi_level_per_eV_per_atom_of_its_element": {"In 5s": 0.12, "In 5p": 0.27, "Sn 5s": 0.064, "Sn 5p": 0.44}}, "structure": {"cell": {"a": 3.234, "b": 5.075, "c": 25.752}, "sites": [["Mg", "2a", 0, 0, 0], ["In", "4j", 0.5, 0, 0.1013], ["In", "4j", 0.5, 0, 0.2233], ["Sn", "2c", 0.5, 0.5, 0], ["Sn", "4j", 0.5, 0, 0.3465]], "relaxed_in": "r²SCAN", "starting_structure": "a calculated one from the Alexandria database"}, "ground_state": {"method": "r²SCAN", "program": "our DFT code", "energy_above_hull_meV_per_atom": 122, "magnetic_order": "none"}, "notes_on_the_results": {"notes": ["Within 1.5 eV of the Fermi level the density of states, per eV and atom and averaged over about 0.1 eV, is highest (0.55) at +0.90 eV. Within 1.5 eV of the Fermi level it is lowest (0.41) at the Fermi level."]}, "run_times": {"this_property": ["Our DFT code, r²SCAN single point with density of states (8 atoms, 11×11×11 k-mesh, 20×20×20 k-mesh for the density of states): 76 s on 16 vCPUs (AMD EPYC)."]}}